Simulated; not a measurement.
{"formula": "TiCuAl2", "space_group": "P4/mmm", "property": "Bader charges", "method": {"name": "r²SCAN, with Bader's analysis of the density", "program": "our DFT code", "known_error": "In our tests on over 100 crystals, our DFT code's and VASP's mean charges of an element differed by 0.01 e in the median, and by about 0.3 e at most, in perchlorates, where our DFT code's match a calculation with all the electrons."}, "notes": ["A Bader charge is not an oxidation state: in a salt it's usually smaller, and in an alloy it also counts how the atoms share the space.", "Our own script averages the atoms' charges, and gives any maximum of the density on a bond between two like atoms of a non-metal or metalloid to those atoms.", "Electrons between the atoms, as in an electride, count as an atom's unless the density has a maximum there."], "values": {"mean_charges_e": {"Ti": 0.73, "Cu": -1.46, "Al": 0.37}, "mean_basin_volumes_Å3": {"Ti": 13.0, "Cu": 18.1, "Al": 13.4}}, "structure": {"cell": {"a": 2.861, "c": 7.057}, "sites": [["Ti", "1a", 0, 0, 0], ["Cu", "1b", 0, 0, 0.5], ["Al", "2h", 0.5, 0.5, 0.2767]], "relaxed_in": "r²SCAN", "starting_structure": "a calculated one from the Alexandria database"}, "ground_state": {"method": "r²SCAN", "program": "our DFT code", "energy_above_hull_meV_per_atom": 47, "magnetic_order": "none"}, "notes_on_the_results": {"notes": ["The remaining notes are on the crystal's structure and ground state.", "The crystal lies 47 meV per atom above another structure of this formula, one from OQMD in space group P4/mmm too but with its atoms arranged differently."]}, "run_times": {"this_property": ["Our DFT code, r²SCAN single point with Bader charges (4 atoms, 3,610 k-points): 25 s on 4 vCPUs (Intel Xeon)."]}}